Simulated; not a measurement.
{"formula": "Mo2Rh5Pt", "space_group": "Amm2", "property": "orbital make-up of the electronic states", "method": {"name": "r²SCAN, with Löwdin's projections of the states", "program": "our DFT code", "known_error": "In our tests on 61 crystals, our DFT code and VASP agreed within 0.05 eV on a centre and 1 point on a share nine times in ten, but another choice of orbitals often changes a share by 10 to 60% of itself, and typically moves a centre by 0.1 eV, or by 0.3 for an early metal's d and 0.7 for a metal's p."}, "notes": ["Our DFT code projects the states on free atoms' orbitals, made orthogonal by Löwdin's method, and our own script averages over energy, so counts and shares are approximate.", "A shell's centre is the mean energy of the middle 80% of its filled states, over all its element's atoms, and its marks are the means around their 10% and 90% points. Its count includes its share of the bonds, so a formally empty shell has one too.", "Energies are from the Fermi level, and states are counted down to −12 eV, or −17 for Mo 4d. A shell may have gaps between its marks, so its centre is a mean and needn't be a level. Weight in a distant band can pull a mark far out, and the centre too.", "Densities of states are of both spins, and are converged to about 5%, except beside narrow peaks and in dips. Those at the Fermi level are averaged over about 0.1 eV, so beside a steep edge they take in its tail.", "The rest of the states lies in shells that aren't named, such as most elements' outer s, or in no orbital, as between the atoms. Most metals' empty p shells aren't projected on, so their neighbours' counts and shares take in part of that weight.", "These states are calculated without spin–orbit coupling, which would split Pt 5d."], "values": {"filled_shells": {"Mo 4d": {"electrons_per_atom": 5.1, "centre_eV": -3.4, "lower_mark_eV": -6.1, "upper_mark_eV": -1.0}, "Rh 4d": {"electrons_per_atom": 8.2, "centre_eV": -3.33, "lower_mark_eV": -5.7, "upper_mark_eV": -1.1}, "Pt 5d": {"electrons_per_atom": 8.8, "centre_eV": -4.49, "lower_mark_eV": -6.2, "upper_mark_eV": -1.7}}, "states_at_the_fermi_level_per_eV_per_atom": 0.83, "mean_states_per_eV_per_atom_in_ranges_from_the_fermi_level": {"−1.5 to 0 eV": 0.83, "−0.3 to 0 eV": 0.79, "0 to 0.3 eV": 0.86, "0 to 1.5 eV": 1.13}, "shares_at_the_fermi_level_percent": {"Rh 4d": 65, "Mo 4d": 21, "Pt 5d": 9, "the rest": 5}, "states_at_the_fermi_level_per_eV_per_atom_of_its_element": {"Mo 4d": 0.7, "Rh 4d": 0.87, "Pt 5d": 0.59}}, "structure": {"cell": {"a": 4.359, "b": 5.501, "c": 9.474}, "sites": [["Mo", "2a", 0, 0, 0], ["Mo", "2b", 0.5, 0, 0.3279], ["Rh", "2a", 0, 0, 0.4961], ["Rh", "4d", 0, 0.2463, 0.2455], ["Rh", "4e", 0.5, 0.249, 0.5783], ["Pt", "2b", 0.5, 0, 0.8301]], "relaxed_in": "r²SCAN", "starting_structure": "a calculated one from the Open Quantum Materials Database"}, "ground_state": {"method": "r²SCAN", "program": "our DFT code", "energy_above_hull_meV_per_atom": 8, "magnetic_order": "none"}, "notes_on_the_results": {"notes": ["Within 1.5 eV of the Fermi level the density of states, per eV and atom and averaged over about 0.1 eV, is highest (1.52) at −1.45 eV. Within 1.5 eV of the Fermi level it is lowest (0.55) at −0.60 eV."]}, "run_times": {"this_property": ["Our DFT code, r²SCAN single point with density of states (8 atoms, 8×8×8 k-mesh, 2,940-point k-mesh for the density of states): 54 s on 16 vCPUs (AMD EPYC)."]}}